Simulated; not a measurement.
{"formula": "CdAt3", "space_group": "C2", "property": "orbital make-up of the electronic states", "method": {"name": "r²SCAN+rVV10, with Löwdin's projections of the states", "program": "our DFT code", "known_error": "In our tests on 61 crystals, our DFT code and VASP agreed within 0.05 eV on a centre and 1 point on a share nine times in ten, but another choice of orbitals often changes a share by 10 to 60% of itself, and typically moves a centre by 0.1 eV, or by 0.3 for an early metal's d and 0.7 for a metal's p."}, "notes": ["Our DFT code projects the states on free atoms' orbitals, made orthogonal by Löwdin's method, and our own script averages over energy, so counts and shares are approximate.", "A shell's centre is the mean energy of the middle 80% of its filled states, over all its element's atoms, and its marks are the means around their 10% and 90% points. Its count includes its share of the bonds, so a formally empty shell has one too.", "In our tests against measurement (in arXiv:1505.05245 and arXiv:2007.11150), r²SCAN put the d states of Zn and Cd 1.6 to 3.2 eV too high.", "Energies are from the valence-band top, and states are counted down to −17 eV. A shell may have gaps between its marks, so its centre is a mean and needn't be a level. Weight in a distant band can pull a mark far out, and the centre too.", "The shares of the highest filled and the lowest empty state are means over any states that are degenerate with them. Those within 0.3 eV can differ, since a flatter band nearby can outweigh that state.", "The rest of the states lies in shells that aren't named, such as most elements' outer s, or in no orbital, as between the atoms. Most metals' empty p shells aren't projected on, so their neighbours' counts and shares take in part of that weight.", "These states are calculated without spin–orbit coupling, which would split At 6p.", "The remaining notes are on the crystal's structure and ground state.", "Nearly all the compounds of At from which the hull is built are copies of like elements' compounds, so a missing competing phase is likelier than usual.", "Spin–orbit coupling, left out unless a result names it, is strong in At. In our r²SCAN tests it raised four astatides' formation energies by 0.2 eV per At atom, lowered KAtF₄'s by as much, and narrowed the astatides' gaps by up to 0.9 eV.", "The gap in r²SCAN+rVV10 is typically 20 to 30% too narrow, by our tests.", "With spin–orbit coupling a gap in r²SCAN+rVV10 is usually too narrow, so it needn't be nearer the real one than the gap without."], "values": {"filled_shells": {"Cd 4d": {"electrons_per_atom": 10.0, "centre_eV": -8.28, "lower_mark_eV": -8.4, "upper_mark_eV": -8.2}, "At 6p": {"electrons_per_atom": 5.3, "centre_eV": -1.74, "lower_mark_eV": -3.8, "upper_mark_eV": -0.5}}, "shares_within_0.3_eV_of_the_valence_band_top_percent": {"At 6p": 98, "the rest": 2}, "shares_within_0.3_eV_of_the_conduction_band_bottom_percent": {"At 6p": 90, "the rest": 9}, "shares_of_the_highest_filled_state_percent": {"At 6p": 99}, "shares_of_the_lowest_empty_state_percent": {"At 6p": 73, "the rest": 27}}, "structure": {"cell": {"a": 12.79, "b": 7.047, "c": 8.803, "beta": 117.65}, "sites": [["Cd", "4c", 0.1855, 0, 0.0818], ["At", "2a", 0, 0.724, 0], ["At", "2b", 0, 0.7497, 0.5], ["At", "4c", 0.1115, 0.2496, 0.7885], ["At", "4c", 0.2287, 0.2593, 0.3622]], "relaxed_in": "r²SCAN+rVV10", "starting_structure": "a guess, made by putting other elements into another crystal's structure, with its cell estimated from like compounds, by learned potentials and a fit to DFT's volumes"}, "ground_state": {"method": "r²SCAN+rVV10", "program": "our DFT code", "energy_above_hull_meV_per_atom": 26, "magnetic_order": "none"}, "run_times": {"this_property": ["Our DFT code, r²SCAN+rVV10 single point with density of states (8 atoms, 100 k-points, 700-point k-mesh for the density of states): 2.4 min on 16 vCPUs (Intel Xeon)."]}}